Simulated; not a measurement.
{"formula": "Ba2SeS", "space_group": "I4_1/amd", "property": "orbital make-up of the electronic states", "method": {"name": "r²SCAN+rVV10, with Löwdin's projections of the states", "program": "our DFT code", "known_error": "In our tests on 61 crystals, our DFT code and VASP agreed within 0.05 eV on a centre and 1 point on a share nine times in ten, but another choice of orbitals often changes a share by 10 to 60% of itself, and typically moves a centre by 0.1 eV, or by 0.3 for an early metal's d and 0.7 for a metal's p."}, "notes": ["Our DFT code projects the states on free atoms' orbitals, made orthogonal by Löwdin's method, and our own script averages over energy, so counts and shares are approximate.", "A shell's centre is the mean energy of the middle 80% of its filled states, over all its element's atoms, and its marks are the means around their 10% and 90% points. Its count includes its share of the bonds, so a formally empty shell has one too.", "Energies are from the valence-band top, and states are counted down to −17 eV. A shell may have gaps between its marks, so its centre is a mean and needn't be a level. Weight in a distant band can pull a mark far out, and the centre too.", "The shares of the highest filled and the lowest empty state are means over any states that are degenerate with them. Those within 0.3 eV can differ, since a flatter band nearby can outweigh that state.", "The rest of the states lies in shells that aren't named, such as most elements' outer s, or in no orbital, as between the atoms. Most metals' empty p shells aren't projected on, so their neighbours' counts and shares take in part of that weight.", "The empty d shell of Ba is projected on for the shares, and not for the counts.", "The d shell of Ba is wide enough to take in part of the neighbours' states, so its weight in the filled states can be too high.", "These states are calculated without spin–orbit coupling, which would split Ba 5p and Se 4p.", "The remaining notes are on the crystal's structure and ground state.", "The gap in r²SCAN+rVV10 is typically 20 to 30% too narrow, by our tests."], "values": {"filled_shells": {"Ba 5p": {"electrons_per_atom": 6.0, "centre_eV": -11.75, "lower_mark_eV": -12.4, "upper_mark_eV": -10.7}, "Se 4p": {"electrons_per_atom": 5.5, "centre_eV": -0.77, "lower_mark_eV": -1.5, "upper_mark_eV": -0.3}, "S 3p": {"electrons_per_atom": 5.5, "centre_eV": -0.86, "lower_mark_eV": -1.5, "upper_mark_eV": -0.4}}, "shares_within_0.3_eV_of_the_valence_band_top_percent": {"Se 4p": 66, "S 3p": 24, "Ba 5d": 7, "the rest": 4}, "shares_within_0.3_eV_of_the_conduction_band_bottom_percent": {"Ba 5d": 96, "Se 4p": 1, "S 3p": 1, "the rest": 2}, "shares_of_the_highest_filled_state_percent": {"Se 4p": 67, "S 3p": 30, "the rest": 3}, "shares_of_the_lowest_empty_state_percent": {"Ba 5d": 98, "the rest": 2}}, "structure": {"origin_choice": 2, "cell": {"a": 6.506, "c": 12.989}, "sites": [["Ba", "8e", 0, 0.25, 0.1301], ["Se", "4a", 0, 0.75, 0.125], ["S", "4b", 0, 0.25, 0.375]], "relaxed_in": "r²SCAN+rVV10", "starting_structure": "a calculated one from the Alexandria database"}, "ground_state": {"method": "r²SCAN+rVV10", "program": "our DFT code", "energy_above_hull_meV_per_atom": 7, "magnetic_order": "none"}, "notes_on_the_results": {"notes": ["The highest energy at which Ba 5p holds most of the states is −11.54 eV, and the next band begins 0.55 eV above that."]}, "run_times": {"this_property": ["Our DFT code, r²SCAN+rVV10 single point with density of states, 2 runs (8 atoms, 5×5×5 k-mesh, 10×10×10 k-mesh for the density of states): 15 to 20 s each on 16 vCPUs (AMD EPYC).", "Of these, the runs added for the analysis of the shells (methods run: r²SCAN+rVV10) used 4.0 vCPU-minutes.", "Of these, the runs added for the analysis of the band edges (methods run: r²SCAN+rVV10) used 5.3 vCPU-minutes.", "A calculation may also rest on runs that weren't added for it."]}}